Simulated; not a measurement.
{"formula": "Ni3Bi2S2", "space_group": "C2/m", "property": "Bader charges", "method": {"name": "r²SCAN, with Bader's analysis of the density", "program": "our DFT code", "known_error": "In our tests on over 100 crystals, our DFT code's and VASP's mean charges of an element differed by 0.01 e in the median, and by about 0.3 e at most, in perchlorates, where our DFT code's match a calculation with all the electrons."}, "notes": ["A Bader charge is not an oxidation state: in a salt it's usually smaller, and in an alloy it also counts how the atoms share the space.", "Our own script averages the atoms' charges, and gives any maximum of the density on a bond between two like atoms of a non-metal or metalloid to those atoms.", "Electrons between the atoms, as in an electride, count as an atom's unless the density has a maximum there.", "The values leave out spin–orbit coupling.", "The remaining notes are on the crystal's structure and ground state.", "A measured crystal that otherwise matches it is reported with a distortion to a lower symmetry, which the calculated one lacks."], "structure": {"cell": {"a": 11.111, "b": 8.07, "c": 8.059, "beta": 45.48}, "sites": [["Ni", "4e", 0.25, 0.25, 0], ["Ni", "4g", 0, 0.2309, 0], ["Ni", "4i", 0.2286, 0, 0.2883], ["Bi", "4i", 0.0032, 0, 0.2438], ["Bi", "4i", 0.4922, 0, 0.7819], ["S", "8j", 0.2274, 0.2691, 0.2893]], "relaxed_in": "r²SCAN", "starting_structure": "a measured one from the Crystallography Open Database"}, "values": {"mean_charges_e": {"Ni": 0.14, "Bi": 0.5, "S": -0.71}, "mean_basin_volumes_Å3": {"Ni": 12.3, "Bi": 24.9, "S": 21.1}}, "ground_state": {"method": "r²SCAN", "program": "our DFT code", "energy_above_hull_meV_per_atom": 0, "magnetic_order": "none"}, "notes_on_the_results": {"notes": ["The remaining notes are on the crystal's structure and ground state.", "The crystal's relaxation began in space group C2/m with 28 atoms in the primitive cell, and ended within 0.03 Å of a smaller cell in that group.", "Spin–orbit coupling takes the ground state's density of states at the Fermi level from 0.29 to 0.39 per eV per atom."]}, "run_times": {"this_property": ["Our DFT code, r²SCAN single point with Bader charges (14 atoms, 7×7×7 k-mesh): 23 s on 16 vCPUs (AMD EPYC)."]}}